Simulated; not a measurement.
{"material": "amorphous Zn₇₀In₃₀ oxide", "nominal_atomic_percent": {"In": 13.95, "O": 53.49, "Zn": 32.56}, "how_its_cells_were_made": "The learned potential PET-MAD-S 1.6 cooled 6 melts of about 100 atoms (starting temperature 2600 to 3200 K) at 58 to 200 K/ps, with its pressure corrected to DFT's, to 45% of their starting temperature, and then to 300 K in a few ps. VASP, in r²SCAN+rVV10 without spin, then relaxed each glass's atoms and volume at 0 K. Springs kept the hot anions from pairing. So fast a quench leaves more disorder than a real glass has, and the composition may really crystallise or unmix.", "cell": "Number 6 of 6. One cell's values scatter about the glass's.", "atoms_in_the_cell": {"In": 14, "O": 54, "Zn": 33}, "structure": {"method": "A learned potential's quench, last relaxed in r²SCAN+rVV10 by our DFT code.", "cubic_cell_side_angstrom": 10.74, "positions_angstrom": {"In": [[5.59, 5.39, 10.6], [1.17, 4.02, 4.3], [10.69, 3.24, 1.5], [6.72, 2.95, 2.33], [9.78, 8.19, 2.74], [10.18, 6.71, 6.38], [2.87, 10.22, 9.58], [8.37, 5.48, 2.21], [4.67, 2.51, 9.91], [10.69, 9.26, 8.43], [3.3, 4.3, 6.8], [2.4, 4.88, 9.93], [5.97, 8.42, 1.32], [4.46, 0.64, 1.72]], "O": [[7.77, 7.53, 2.6], [6.17, 5.06, 1.85], [7.03, 9.48, 5.44], [4.05, 6.33, 9.53], [6.53, 9.72, 8.51], [5.7, 1.46, 8.51], [0.88, 5.74, 8.63], [4.72, 2.41, 3.02], [5.71, 9.97, 2.74], [3.7, 8.6, 4.94], [5.27, 3.8, 6.09], [8.56, 3.61, 1.14], [10.49, 1.15, 1.7], [5.85, 6.59, 4.58], [10.62, 4.99, 2.79], [6.07, 1.65, 0.69], [1.79, 8.39, 9.51], [3.3, 1.15, 10.72], [9.46, 7.83, 4.82], [9.11, 7.63, 8.06], [6.71, 7.18, 10.45], [1.07, 8.05, 2.46], [4.2, 7.45, 2.01], [4.48, 9.09, 10.5], [0.9, 8.31, 6.77], [3.25, 6.29, 6.73], [7.6, 1.39, 3.46], [7.5, 9.75, 0.62], [1.69, 2.71, 2.66], [5.22, 0.73, 5.59], [0.66, 3.64, 10.36], [2.94, 5.15, 3.41], [1.79, 6.31, 0.58], [2.55, 2.82, 5.53], [6.27, 7.15, 7.43], [0.57, 5.01, 6.01], [9.42, 10.28, 7.05], [9.31, 10.08, 3.42], [1.08, 10.73, 4.96], [8.41, 5.31, 6.22], [0.14, 2.36, 7.54], [8.99, 4.69, 8.89], [7.91, 2.2, 6.47], [2.98, 3.28, 8.61], [10.04, 9.18, 10.47], [9.56, 6.68, 0.75], [3.93, 4.05, 0.45], [2.84, 10.4, 2.49], [3.37, 10.03, 7.58], [6.35, 3.94, 9.3], [8.68, 1.38, 9.64], [7.73, 4.2, 3.82], [0.87, 0.32, 9.35], [10.35, 2.53, 4.65]], "Zn": [[3.32, 7.53, 0.19], [2.14, 7.18, 7.97], [10.08, 9.74, 5.29], [0.94, 1.62, 5.96], [6.64, 4.99, 5.29], [5.52, 8.08, 9.01], [7.19, 0.78, 5.31], [1.53, 6.12, 2.46], [7.42, 7.8, 4.54], [2.96, 8.61, 3.11], [1.31, 2.17, 9.14], [10.26, 5.58, 10.06], [5.19, 9.77, 4.61], [4.76, 5.94, 3.1], [0.66, 7.92, 0.38], [6.96, 0.34, 9.9], [8.88, 3.58, 5.35], [9.55, 1.29, 3.45], [10.57, 4.24, 7.71], [7.73, 5.96, 8.0], [1.39, 0.74, 2.95], [6.39, 2.93, 7.46], [3.36, 3.58, 2.22], [4.78, 7.23, 6.1], [2.33, 9.53, 6.0], [5.16, 10.7, 7.42], [10.05, 0.4, 10.71], [8.43, 8.1, 10.47], [7.61, 10.52, 2.38], [8.15, 3.26, 9.95], [4.37, 2.29, 4.93], [9.17, 1.35, 7.74], [7.72, 8.9, 7.23]]}}, "density": {"method": "The volume that VASP's r²SCAN+rVV10 gave after the learned potential's quench.", "known_error": "It was 4% from the measured density (root mean square) in 45 oxide glasses and dense films.", "g_per_cm3": 6.21}, "thermal_conductivity": {"method": "Calculated by the harmonic theory of Allen and Feldman, in r²SCAN+rVV10 without spin, by our plane-wave PAW DFT code. That relaxed the cell's atoms again at its volume, to 0.003 eV/Å, and found its force constants by perturbation theory, at 500 eV and Γ. They were interpolated to 4×4×4 wavevectors, with the long-ranged forces of the Born charges. A mode's diffusivity sums its couplings to the others by the heat flux, and we gave that sum's delta function a Gaussian's standard deviation of 0.94 meV, which is four spacings of the lower half of the modes. The modes have Bose–Einstein statistics, and the structure is frozen at every temperature. Anharmonicity, the long free paths of sound waves, any electrons' heat and a film's interfaces are left out.", "known_error": "It usually reads low, and it failed its check on films. For about 55 bulk oxide glasses at room temperature, it gave a median 0.8 of the measured value, and 0.65 to 1.1 for eight in ten. About a quarter of those were measured as diffusivities, which we multiplied by our own heat capacities. For 19 oxide and nitride films the median was 0.8 too, but that range was 0.5 to 1.6, and it predicted the changes between one laboratory's films no better than assuming none. In–Zn and In–Ga–Zn oxides read 0.45 to 0.75, and no oxide of Hf or Zr could be checked. Other temperatures are nearly unchecked, and the cold values can be much lower still, as Si₃N₄'s was at 100 K.", "cautions": ["Some of these results are doubtful; see the notes after them."], "at_300_k_w_per_m_k": 0.854, "along_x_y_and_z_at_300_k_w_per_m_k": [0.873, 0.884, 0.804], "by_temperature_w_per_m_k": {"100 K": 0.505, "150 K": 0.651, "200 K": 0.747, "250 K": 0.811, "300 K": 0.854, "400 K": 0.904, "500 K": 0.93, "600 K": 0.945}, "notes_on_the_results": {"cautions": ["In this cell, the Bragg reflections are near or over our limit for a glass, so there may be some crystalline order."]}}, "dielectric_response": {"method": "Perturbation theory in r²SCAN+rVV10 by our DFT code, on a shifted 2×2×2 mesh, with the ions' part from the harmonic modes at Γ. One soft mode can dominate that part in a cell.", "known_error": "These weren't themselves checked against measurements. In 356 oxide cells both constants were a median 2% above those of a method in VASP, whose static constant erred by about 25% against measured oxides. That one was 1.6 to 1.8 times too high for five of nine films with much La or Zr, and only 0.4 to 0.6 of the four highest measured constants, those of Nb₂O₅, SrTa₂O₆, LaLuO₃ and a bismuth borate.", "electronic_dielectric_constant": 4.58, "static_dielectric_constant": 14.7, "mean_born_charges_e": {"In": 3.18, "O": -2.13, "Zn": 2.14}}, "notes_on_the_results": {"remarks": ["1 of the 6 melts showed Bragg peaks at first, and ended amorphous only when cooled again, faster."]}, "run_times": ["r²SCAN+rVV10 relaxation, perturbation theory with a field and Allen–Feldman sums in our DFT code (101 atoms): 746 s on 16 vCPUs (AMD EPYC)."]}